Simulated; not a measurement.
{"formula": "Bi5V2O12", "space_group": "C2", "property": "relaxed structure and formation energy", "method": {"name": "r²SCAN+U (U = 1 eV on V)", "program": "dft", "known_error": "On oxides and halides with a U in our tests, it missed measured formation enthalpies by 0.03 eV per atom and volumes by 1% on average. Its competing phases and elements may have used one too. Put on one zero, their energies agreed within 0.13 meV per atom in nine of ten, but about one magnetic run in fifty ended in another state."}, "notes": ["The values with spin–orbit coupling rest on a further run, with no atom moved and the spins started along c. All the others leave it out. In our tests on four compounds of Pb, formation energies lay 0.12 eV per atom below measured enthalpies on average without the coupling, and 0.03 below with it.", "The hull is built from a list of measured and predicted phases of these elements, in the same method. Most of those were relaxed by a learned potential and then loosely by DFT, which in a few left the potential's cell as it was.", "The energies of the metals with a U, and of O₂, F₂ and Cl₂, each have a shift that is fitted to measured formation enthalpies.", "A label such as Bi1 counts that element's sites, in the structure's order.", "The formation energy is relative to rhombohedral Bi, V's fitted energy and O₂'s fitted energy.", "Our list of phases has no other structure of this formula, so none was compared.", "Its gap is called direct or indirect in the zone of the magnetic cell, which is twice as large as the crystal's primitive cell and folds its bands.", "In our tests on six oxides and oxyhalides of Ti or V with one d electron, the gap in r²SCAN with a U was 0.1 to 0.7 eV too narrow in three, but about 0.8 too wide in the three whose measured gaps are only 0.1 to 0.2 eV.", "r²SCAN+U can choose the wrong magnetic order, or give one to a crystal that really has none.", "A U can give moments to a compound with one d electron that really has none, as it does the metal SrVO₃, and VO₂, whose ions really pair.", "With a U, an order of the d orbitals can distort a crystal far more than it really does."], "caution": "Some of these results are doubtful; see the notes after them.", "structure": {"cell": {"a": 12.527, "b": 6.048, "c": 7.433, "beta": 107.02}, "sites": [["Bi", "2a", 0, 0, 0], ["Bi", "4c", 0.1853, 0.4959, 0.8571], ["Bi", "4c", 0.1881, 0.4968, 0.33], ["V", "2b", 0, 0.2025, 0.5], ["V", "2b", 0, 0.7362, 0.5], ["O", "4c", 0.0006, 0.0115, 0.6774], ["O", "4c", 0.0015, 0.4975, 0.3229], ["O", "4c", 0.1473, 0.259, 0.0756], ["O", "4c", 0.1497, 0.2609, 0.574], ["O", "4c", 0.1513, 0.7445, 0.0753], ["O", "4c", 0.1517, 0.7477, 0.5772]], "relaxed_in": "r²SCAN+U (U = 1 eV on V)", "before_relaxation": {"source": "a calculated one from the Alexandria database", "space_group": "C2/m", "cell": {"a": 12.707, "b": 5.976, "c": 7.559, "beta": 107.03}, "sites": [["Bi", "2a", 0, 0, 0], ["Bi", "4i", 0.3102, 0, 0.6672], ["Bi", "4i", 0.3112, 0, 0.1442], ["V", "4h", 0, 0.2305, 0.5], ["O", "4i", 0.0007, 0, 0.6805], ["O", "4i", 0.4985, 0, 0.6702], ["O", "8j", 0.1527, 0.253, 0.0777], ["O", "8j", 0.1537, 0.2535, 0.5768]]}}, "values": {"formation_energy_eV_per_atom": -1.715, "energy_above_hull_meV_per_atom": 79, "band_gap_eV": 1.46, "gap_is_direct": false, "least_direct_gap_eV": 1.5, "density_g_per_cm3": 8.26, "volume_Å3_per_atom": 14.17, "magnetic_order": "antiferromagnetic", "kind_of_order_is_decided_in_this_method": true, "net_moment_μB_per_formula_unit": 0.0, "formation_energy_with_spin_orbit_eV_per_atom": -1.58, "band_gap_with_spin_orbit_eV": 1.38, "dimensions_of_bonding": 3, "is_polar": true, "nearest_neighbours_Å": {"V–O": 1.75, "Bi–O": 2.31}, "neighbours": {"Bi1": "6 O (2 at 2.36, 2 at 2.38 and 2 at 2.40 Å) [BiO₆ octahedron, angles 82 to 99°]", "Bi2 and Bi3": "7 O at 2.31 to 2.56 Å", "V1": "6 O (2 at 1.75, 2 at 1.83 and 2 at 2.22 Å) [VO₆ octahedron, uneven bonds, angles 73 to 98°]", "V2": "6 O (2 at 1.82, 2 at 1.96 and 2 at 2.12 Å) [VO₆ octahedron, uneven bonds, angles 77 to 99°]", "O1": "2 V at 1.75 and 2.12 Å (93° apart) and 1 Bi at 2.40 Å", "O2": "2 V at 1.96 and 2.22 Å and 2 Bi at 2.32 and 2.33 Å", "O3 and O5": "4 Bi at 2.31 to 2.56 Å", "O4 and O6": "1 V at 1.82 to 1.83 Å and 3 Bi at 2.44 to 2.52 Å"}, "shortest_distances_of_other_pairs_Å": {"V–V": 2.82, "Bi–V": 3.31, "Bi–Bi": 3.5}, "lowest_mixture_of_other_formulas": [{"formula": "Bi6V3O16", "space_group": "Pnma", "share_of_atoms": 0.839, "formation_energy_eV_per_atom": -1.861, "structure_is_from": "the Materials Project"}, {"formula": "Bi24V2O41", "space_group": "P222", "share_of_atoms": 0.155, "formation_energy_eV_per_atom": -1.506, "structure_is_from": "the Materials Project"}, {"formula": "Bi", "share_of_atoms": 0.006}], "energy_above_that_mixture_meV_per_atom": 79}, "notes_on_the_results": {"notes": ["A learned potential took the relaxation's first steps, and DFT finished it. Its relaxation looked for no distortion of lower symmetry, except any that an order of spins or orbitals brings. A separate calculation of its harmonic phonons, in the same method, gave an imaginary mode. That may mean that the crystal would distort at 0 K, but in a metal or a magnet it can also be only an error of that calculation. These values are for the structure as given.", "The crystal's relaxation began in space group C2/m with 19 atoms in the primitive cell, and didn't keep that symmetry.", "Through its 6 O, Bi1 shares edges with 2 Bi, and corners with 8 Bi (Bi–O–Bi 123 to 125°) and 4 V. Through its 7 O, Bi2 shares edges with 7 Bi and 2 V, and corners with 3 Bi. Through its 7 O, Bi3 shares edges with 6 Bi and 2 V, and corners with 3 Bi and 2 V. Through its 6 O, each V shares edges with 4 Bi and 2 V, and corners with 4 Bi.", "Occupations of the d shells' natural orbitals, out of 1 for each spin, with U = 1 eV on V: V1, majority 0.38, 0.36, 0.31, 0.28, 0.27 and minority 0.37, 0.36, 0.31, 0.28, 0.25; V2, majority 0.96, 0.36, 0.28, 0.27, 0.25 and minority 0.32, 0.26, 0.21, 0.19, 0.10.", "The electrons with a U may settle in several states, and this is the lowest that a search found in this cell. The orbitals with a U have less symmetry than the starting structure, and the atoms were free to follow."]}, "run_times": {"relaxation_and_ground_state": ["The learned potential PET-OMat, first guess at the structure, which DFT may not use (19 atoms): 8 s on 4 vCPUs (Intel Xeon).", "r²SCAN+U single point, 12 runs: from 11 s (19 atoms, 36 k-points, light settings) to 72 s (38 atoms, 18 k-points, spin-polarised, light settings) on 4 vCPUs, summing to 7.0 min.", "r²SCAN+U single point (19 atoms, 36 k-points, spin-polarised): 3 s on one H100 GPU.", "r²SCAN+U single point, 6 runs (spin-polarised): from 18 s (19 atoms, 36 k-points) to 54 s (38 atoms, 72 k-points) on 16 vCPUs, summing to 2.8 min.", "r²SCAN+U search for the lowest filling of the orbitals, 3 runs (spin-polarised, light settings): from 47 s (19 atoms, 15 k-points) to 64 s (38 atoms, 9 k-points) on 4 vCPUs, summing to 2.8 min.", "r²SCAN+U relaxation (19 atoms, 72 k-points, spin-polarised, 9 steps): 30 s on 16 vCPUs (AMD EPYC).", "r²SCAN+U relaxation (19 atoms, 36 k-points, spin-polarised, 2 steps): 20 s on 4 vCPUs (AMD EPYC).", "r²SCAN+U single point with band energies (38 atoms, 72 k-points, bands at 62 k-points, spin-polarised): 7 s on one H100 GPU.", "r²SCAN+U single point with band energies, 2 runs (38 atoms, spin-polarised): 31 s (16 k-points, bands at 11 k-points) and 1.7 min (72 k-points, bands at 53 k-points) on 16 vCPUs (AMD EPYC).", "r²SCAN+U+SOC single point with band energies (38 atoms, 16 k-points, bands at 11 k-points): 9.7 min on 16 vCPUs (Intel Xeon 6975P-C).", "Together these used 4.7 vCPU-hours and 11 s of an H100."]}}